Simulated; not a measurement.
{"step": "Si• + HF → Si–F + H", "site": "a dangling bond on Si, backed by two Si and one Ge (a centre of the Pb family)", "place": "0.9 Å into the Si₀.₇₅Ge₀.₂₅ from interface 1, strained Si₀.₇₅Ge₀.₂₅(001) under SiO₂", "stack": "SiO₂ on strained Si₀.₇₅Ge₀.₂₅(001)", "series": ["a molecule that passivates one dangling bond and frees an H atom (at H106, a dangling bond on Si, backed by two Si and one Ge (a centre of the Pb family)) in a stack of SiO₂ on strained Si₀.₇₅Ge₀.₂₅(001), by the molecule", "the step X• + HF → X–F + H (X is the site's own atom), at the dangling bonds in a stack of SiO₂ on strained Si₀.₇₅Ge₀.₂₅(001)", "X• + HF → X–F + H (X is the site's own atom), at the dangling bond that H106 leaves in a stack of SiO₂ on Si(001) (model 3), and in stacks of the same bonding, by the channel's share of Ge"], "model": "The clean cell has 208 atoms and is 10.9 × 10.9 Å in the plane. It repeats 18 Å of Si₀.₇₅Ge₀.₂₅ and 12 Å of amorphous SiO₂, with no vacuum. In the plane the Si₀.₇₅Ge₀.₂₅ has r²SCAN's lattice constant of Si (a = 5.444 Å). The alloy is ordered, but its atoms that bond to the film's anions are all Si, and so are those that bear H. Its band edges are those of a 16-atom cell of another order, which in r²SCAN lay within 0.06 eV (about 10% of the gap) of the mean of six random 64-atom ones. The film is one small, fully bonded network of about 2.2 g/cm³, which stands in for the glass. The channel's atoms with one, two and three bonds to O number 2, 5 and 2 at interface 1, and 2, 5 and 0 at interface 2. The cell has the bonds of a model of SiO₂ on Si(001). That is one of 48 networks that were annealed by switching bonds under a model of springs, with six H atoms on chosen sorts of site. The learned potential PET-MAD relaxed the lowest, and r²SCAN chose among eight for a low energy, a clean gap, a small field in the channel and a usual density. The cell was aged until 47 anneals and pushes with PET-MAD proposed nothing that r²SCAN put 0.01 eV lower. r²SCAN then relaxed its atoms and its period. A real interface has many local structures, and this is only one. The disorder of so small a cell leaves a built-in field of about 0.5 V/nm in the film, in HSE06, which shifts its levels with depth. The alloy's order has two planes of pure Si and two of half Ge in turn, which a trend with depth will follow. The three planes beside interface 2 have no Ge.", "method": "Plane-wave PAW DFT in our DFT code, with waves that fade out about a cutoff of 510 eV and end at 561, the one k-point (¼, ¼, ¼) and 0.01 eV of Gaussian smearing. A model of springs sketched routes for this step, with its possible partners and the sides from which they meet. PET-MAD and another learned potential followed those, and proposed 6 routes. The meta-GGA r²SCAN took a single point at each one's top, and relaxed the ends of the lowest 2, with all atoms free in a fixed lattice. It ran a climbing-image nudged elastic band of five inner images on 2 of them, and the one with about the lowest top is given, with a preference for the named bonds and for low ends. That path dipped under an end, so it was run again from the dip. The screened hybrid HSE06 then relaxed that route's ends and band again. The values in the double range-separated hybrid HISS and the long-range corrected hybrid LC-ωPBE are single points on HSE06's structures. The values in r²SCAN+rVV10 and the GGA RPBE are single points on r²SCAN's structures. The periodic images of each stage's fitted dipole are removed by this study's own model of layered dielectrics. Every functional's start, top and end were solved with a search for lower electronic states. This is one step at one site of one model, and another mechanism can be lower. The energies have no vibrations, tunnelling or temperature.", "known_errors": "Against 10 measured activation energies of H₂'s reaction with dangling bonds and of the H's loss, with zero-point terms, HSE06 was 0.35 eV off on average (16% of their size). That missed our marks, but beat predicting no change between like cases. The others' mean misses were: HISS 0.36 eV (17%), r²SCAN 0.39 eV (18%). At the Si and Ge of a channel, its barriers counted from H₂ in the gas were on average 0.33 eV too low (21%), and its energies to free an H atom 0.48 eV too high (18%). Some of the measured barriers count from H₂ dissolved in the oxide, which could move that first error by 0.1 eV (6%) either way. Those are all in Si, SiGe, SiC or SiO₂, and no other material's, passivant's or step's energy was checked. In 162 cases drawn at random, a wider search from another seed found a top over 0.1 eV lower in r²SCAN for 11, by up to 1.05 eV (65% of its barrier). In 124 cases, VASP's r²SCAN barrier on the same structures differed by 0.01 eV on average (0.9%). A site alone was relaxed once from the clean stack's structure, with no search for lower forms. ", "notes": ["In HSE06 and r²SCAN the H that is given off ends bonded to Si90, and not as a free atom.", "In HSE06, HISS, LC-ωPBE, r²SCAN, r²SCAN+rVV10 and RPBE the end has spin or a change of bonds elsewhere in the stack. Its energy then depends on this thin cell, so no barrier or reaction energy uses it."], "conventions": "The reaction energy is the end's less the start's. Each is this route's own local minimum, with the reactants or the products side by side, and their lowest form can lie well under it. Atoms keep their numbers in the clean stack, but for added ones and the site's own H, which follow those, and z runs across the layers. Each near atom is given in one periodic image, so a bond may cross the cell's edge. An IAO charge is an atom's charge in our DFT code's intrinsic atomic orbitals.", "bonds_in_HSE06": {"broken": ["Si81–Si90", "F209–H210"], "formed": ["Si90–H210", "Si100–F209"]}, "barrier_eV": {"HSE06": 1.5, "HISS": 1.67, "LC-ωPBE": 1.76, "r²SCAN": 1.44, "r²SCAN+rVV10": 1.44, "RPBE": 1.37}, "eV over the neutral dangling bond alone and HF in the gas": {"start": {"HSE06": -0.19, "HISS": -0.24, "LC-ωPBE": -0.19, "r²SCAN": -0.36, "r²SCAN+rVV10": -0.51, "RPBE": 0.09}, "top": {"HSE06": 1.3, "HISS": 1.43, "LC-ωPBE": 1.56, "r²SCAN": 1.08, "r²SCAN+rVV10": 0.93, "RPBE": 1.46}}, "eV over the neutral passivated site alone and a free H atom": {"start": {"HSE06": -0.52, "HISS": -0.45, "LC-ωPBE": -0.35, "r²SCAN": -0.61, "r²SCAN+rVV10": -0.68, "RPBE": -0.47}, "top": {"HSE06": 0.98, "HISS": 1.21, "LC-ωPBE": 1.41, "r²SCAN": 0.84, "r²SCAN+rVV10": 0.76, "RPBE": 0.89}}, "reaction_energy_between_the_separated_parts_eV": {"HSE06": 0.33, "HISS": 0.21, "LC-ωPBE": 0.16, "r²SCAN": 0.25, "r²SCAN+rVV10": 0.18, "RPBE": 0.56}, "agreement_of_the_functionals": {"spread_of_the_barrier": "0.39 eV, or 26% of HSE06's barrier"}, "paths": {"HSE06": {"distance_along_it_angstrom": [0.0, 1.89, 3.94, 5.7, 7.42, 8.98, 10.92], "uncorrected_energy_eV": [0.0, 0.13, 0.31, 0.22, 1.5, -0.28, -0.37], "lengths_angstrom": {"Si81–Si90": [2.38, 2.39, 2.38, 2.37, 2.41, 2.47, 3.6], "Si90–H210": [5.66, 4.88, 4.17, 2.64, 2.23, 1.48, 1.49], "Si100–F209": [3.0, 2.87, 2.86, 2.58, 1.84, 1.61, 1.62], "F209–H210": [0.94, 0.94, 0.93, 0.95, 1.07, 2.56, 2.51]}}, "r²SCAN": {"distance_along_it_angstrom": [0.0, 2.05, 4.11, 5.84, 7.76, 9.24, 11.04], "uncorrected_energy_eV": [0.0, 0.15, 0.27, 0.15, 1.44, -0.3, -0.49], "lengths_angstrom": {"Si81–Si90": [2.39, 2.39, 2.38, 2.38, 2.42, 2.48, 3.62], "Si90–H210": [5.71, 4.83, 4.21, 2.72, 2.25, 1.48, 1.49], "Si100–F209": [3.05, 2.88, 2.87, 2.73, 1.85, 1.62, 1.62], "F209–H210": [0.95, 0.95, 0.94, 0.96, 1.08, 2.56, 2.52]}}}, "hydrogen's_vibrations_in_r²SCAN": {"moving_atoms_with_all_others_held": ["H210"], "harmonic_modes_per_cm": {"start": [619, 763, 3396], "top": [300, 507, 1056], "end": [728, 848, 2129]}, "note": "The top's unstable mode needs atoms that are held here, so it isn't among these, and the top's zero-point term keeps a mode too many.", "zero_point_energy_to_add_eV": {"barrier": {"H": -0.181, "D": -0.128}, "reverse_barrier": {"H": -0.114, "D": -0.081}, "reaction_energy": {"H": -0.066, "D": -0.047}}}, "rates": {"about": "Estimates as (kT/h) exp(−barrier/kT), with any zero-point term above, and with no entropy or tunnelling. They are for atoms that already lie as at that end, so the supply of a reactant isn't in them. A barrier under 0.15 eV has none, nor has a path with no top between its ends, or an end that is held or that lies over a dip. The isotope ratio is from the harmonic partition functions of the modes above. An error of 0.1 eV is a factor of 18 at 125 °C, and of 6 at 400 °C.", "forward at 125 °C": {"log10_per_second": {"HSE06": -3.8, "HISS": -5.9, "LC-ωPBE": -7.1, "r²SCAN": -3.0, "r²SCAN+rVV10": -3.0, "RPBE": -2.1}, "spread_in_decades": 5.0, "rate_over_that_with_D_for_every_moving_H": 3.8}, "forward at 400 °C": {"log10_per_second": {"HSE06": 3.3, "HISS": 2.0, "LC-ωPBE": 1.3, "r²SCAN": 3.7, "r²SCAN+rVV10": 3.7, "RPBE": 4.2}, "spread_in_decades": 2.9, "rate_over_that_with_D_for_every_moving_H": 2.0}}, "electrons_in_HSE06": {"gap of Si₀.₇₅Ge₀.₂₅, eV": 0.91, "start": {"iao_charges": {"F209": -0.52, "H210": 0.46, "Si100": -0.01}, "hirshfeld_spins": {"Si100": 0.57}}, "top": {"iao_charges": {"F209": -0.39, "H210": 0.33, "Si100": 0.35}, "hirshfeld_spins": {"Si90": 0.15, "H210": 0.12, "Si82": 0.1, "F209": 0.08}, "localised orbitals over the valence edge of Si₀.₇₅Ge₀.₂₅": [{"eV": 0.68, "spin": "up", "filling": 1.0, "largest_shares": {"H210": 0.18, "Si82": 0.1, "Si90": 0.1, "Si77": 0.08}}]}, "end": {"iao_charges": {"F209": -0.54, "H210": -0.13, "Si100": 0.59}, "hirshfeld_spins": {"Si81": 0.47}}}, "ends_in_HSE06": {"start": [{"atom": "F209", "bonds_angstrom": {"H210": 0.943}}, {"atom": "H210", "bonds_angstrom": {"F209": 0.943}}, {"atom": "Si100", "bonds_angstrom": {"Si105": 2.296, "Si92": 2.303, "Ge93": 2.38}, "bond_angles_degrees": [100.6, 113.9, 114.9]}], "end": [{"atom": "F209", "bonds_angstrom": {"Si100": 1.616}}, {"atom": "H210", "bonds_angstrom": {"Si90": 1.489}}, {"atom": "Si100", "bonds_angstrom": {"F209": 1.616, "Si105": 2.309, "Si92": 2.318, "Ge93": 2.416}, "bond_angles_degrees": [101.4, 106.8, 107.7, 112.0, 112.2, 116.7]}]}, "near_atoms_in_HSE06_angstrom": {"start": {"H210": [-1.12, -1.45, 3.15], "F209": [-0.43, -1.92, 2.71], "O108": [-0.89, 1.76, 0.35], "Si90": [-0.18, 2.11, -1.14], "O107": [-2.13, -0.03, -0.71], "Si100": [0.78, -2.14, -0.03], "Si82": [0.99, 0.56, -2.52], "Si97": [-2.39, 1.15, 0.37], "Ge93": [2.39, -0.83, -1.19], "O197": [-2.89, 0.43, 1.73], "Si98": [1.0, 3.74, 0.0], "Si92": [-0.39, -3.6, -1.38], "O203": [1.81, 3.11, 1.26], "O171": [3.61, 1.16, 1.36], "O174": [2.71, -1.86, 2.4], "Si101": [4.1, 0.3, 0.06], "Si105": [2.1, -3.15, 1.55], "O172": [1.42, -0.04, 3.98], "Si81": [-1.64, 3.19, -2.68], "Si123": [3.11, 2.55, 2.02], "Si138": [-3.2, 0.43, 3.31], "O192": [-2.53, -0.96, 3.88], "Si135": [2.41, -1.31, 3.89], "O188": [2.63, 2.26, 3.52], "O177": [-2.54, 1.76, 3.9], "O190": [-2.12, -4.56, 1.35], "O200": [1.57, -4.19, 2.7], "O206": [1.75, -2.53, 4.74], "O204": [-3.09, -3.59, 3.57], "Si134": [-3.22, -2.31, 4.53], "Si117": [1.37, -4.05, 4.31], "O183": [-0.15, -4.47, 4.67], "O145": [-2.46, -2.56, 5.92]}, "top, those over 0.1 Å from the start": {"H210": [0.0, 0.0, 0.0], "F209": [-0.04, -0.87, 0.63], "O108": [-1.07, 1.88, 0.51], "Si90": [-0.21, 1.99, -0.98], "O107": [-2.25, 0.11, -0.69], "Si100": [0.95, -2.22, -0.12], "Si97": [-2.56, 1.24, 0.44], "Ge93": [2.47, -0.81, -1.27], "O197": [-3.08, 0.43, 1.74], "Si81": [-1.59, 3.12, -2.61]}, "end, those over 0.1 Å from the start": {"H210": [1.15, 0.71, 0.54], "F209": [-0.29, -1.33, 0.81], "O108": [-1.05, 1.83, 0.62], "Si90": [0.32, 1.62, -0.3], "O107": [-2.17, 0.13, -0.77], "Si82": [0.9, 0.6, -2.44], "Si97": [-2.51, 1.19, 0.41], "O197": [-3.09, 0.37, 1.68], "Si98": [1.09, 3.74, 0.19], "O203": [2.02, 3.47, 1.51], "O171": [3.61, 1.28, 1.29], "Si105": [2.18, -3.22, 1.57], "Si81": [-1.69, 3.22, -2.82], "Si123": [3.23, 2.6, 2.13], "O188": [2.71, 2.13, 3.57], "O177": [-2.51, 1.77, 3.76], "O204": [-2.98, -3.55, 3.56]}}, "other_routes_in_r²SCAN": ["Its top lies 0.04 eV over the given one's."], "run_times": ["r²SCAN relaxation in our DFT code (208 atoms): 37 s on 16 vCPUs (AMD EPYC).", "r²SCAN single point with a search for lower states in our DFT code, 5 runs (207 to 209 atoms): 97 to 881 s each on 16 vCPUs (AMD EPYC, Intel Xeon).", "sketches of the reaction's routes from a model of springs: 3 s on 2 vCPUs (AMD EPYC).", "searches for saddles and their ends with a learned potential, and not DFT (209 atoms): 75 s on one shared H100.", "r²SCAN single point in our DFT code, 6 runs (209 atoms): 48 to 110 s each on 16 vCPUs (AMD EPYC, Intel Xeon).", "r²SCAN relaxation of a reaction's end in our DFT code, 14 runs (207 to 209 atoms): 94 to 340 s each on 16 vCPUs (AMD EPYC, Intel Xeon, Intel Xeon Platinum 8488C).", "search of the reaction's routes with the learned potential PET-MAD (209 atoms): 579 s on 16 vCPUs (Intel Xeon).", "r²SCAN elastic band in our DFT code, 3 runs (209 atoms): 1,595 to 7,821 s each on 16 vCPUs (AMD EPYC, Intel Xeon).", "r²SCAN single point with a search for lower states in our DFT code (208 atoms): 11 s on one H100.", "HSE06 relaxation in our DFT code (208 atoms): 221 s on 16 vCPUs (AMD EPYC).", "HSE06 single point with a search for lower states in our DFT code, 6 runs (207 to 209 atoms): 30 to 34 s each on one H100.", "HSE06 relaxation of a reaction's end in our DFT code, 3 runs (208 to 209 atoms): 14 to 18 s each on one H100.", "HSE06 elastic band in our DFT code (209 atoms): 267 s on one H100.", "HSE06 relaxation of a reaction's end in our DFT code (207 atoms): 16 s on one H200.", "HISS single point with a search for lower states in our DFT code, 4 runs (208 to 209 atoms): 44 to 59 s each on one H100.", "HISS single point with a search for lower states in our DFT code, 2 runs (207 to 208 atoms): 46 to 58 s each on one H200.", "RPBE single point with a search for lower states in our DFT code, 6 runs (207 to 209 atoms): 51 to 140 s each on 16 vCPUs (AMD EPYC, Intel Xeon, Intel Xeon 6975P-C).", "r²SCAN+rVV10 single point with a search for lower states in our DFT code, 6 runs (207 to 209 atoms): 75 to 1,385 s each on 16 vCPUs (AMD EPYC, Intel Xeon, Intel Xeon 6975P-C).", "LC-ωPBE single point with a search for lower states in our DFT code, 5 runs (207 to 209 atoms): 63 to 194 s each on one H100.", "LC-ωPBE single point with a search for lower states in our DFT code (208 atoms): 63 s on one H200.", "r²SCAN displacements of hydrogen in our DFT code, 3 runs (209 atoms): 200 to 1,117 s each on 16 vCPUs (AMD EPYC, Intel Xeon, Intel Xeon Platinum 8375C)."]}